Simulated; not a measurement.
{"formula": "Ac6TcO12", "space_group": "R-3", "property": "magnetic ground state among collinear orders", "method": {"name": "r²SCAN", "program": "dft", "known_error": "On insulators without a U in our tests, it told rightly whether a magnet has a net moment or is an antiferromagnet in 124 of 135, missed measured ordered moments by 0.4 μB on average, and gave an order to 9 of 22 that really have none."}, "notes": ["The moments are spins alone, and a site's is that within a sphere whose radius is about 0.4 of its atom's shortest bond. That holds only a third to three quarters of a 4d or 5d ion's spin.", "The values with spin–orbit coupling rest on a further run, with no atom moved and the spins started along c. All the others leave it out."], "caution": "Some of these results are doubtful; see the notes after them.", "values": {"magnetic_order": "ferromagnetic", "kind_of_order_is_decided_in_this_method": false, "net_moment_μB_per_formula_unit": 1.0, "magnetisation_T": 0.035, "site_moments_μB": {"Tc": 0.57}, "with_spin_orbit": {"sizes_of_spin_moments_μB": {"Tc": 0.57}, "net_spin_moment_μB_per_formula_unit": 0.99}, "without_it_on_the_same_k_points": {"sizes_of_spin_moments_μB": {"Tc": 0.57}, "net_spin_moment_μB_per_formula_unit": 1.0}, "list_of_orders": [{"order": "parallel spins", "energy_meV_per_magnetic_atom": 0}, {"order": "spins opposed in 1/3 of the Tc–Tc pairs at 7.02 Å", "energy_meV_per_magnetic_atom": 0.2}, {"order": "spins opposed in 2/3 of the Tc–Tc pairs at 7.02 Å", "energy_meV_per_magnetic_atom": 0.7}, {"order": "spins opposed in all of the Tc–Tc pairs at 7.02 Å", "energy_meV_per_magnetic_atom": 1.1}]}, "structure": {"cell": {"a": 10.623, "c": 10.237}, "sites": [["Ac", "18f", 0.0502, 0.2562, 0.6512], ["Tc", "3a", 0, 0, 0], ["O", "18f", 0.0396, 0.1711, 0.8974], ["O", "18f", 0.0409, 0.2291, 0.4064]], "relaxed_in": "r²SCAN", "starting_structure": "a calculated one from the Alexandria database"}, "ground_state": {"method": "r²SCAN", "program": "dft", "energy_above_hull_meV_per_atom": 28}, "notes_on_the_results": {"notes": ["By their coarse meshes of k-points, the list's energies can be several meV off.", "The magnetic order is undecided, since the lowest states are too close to rank with confidence. One of them has opposed spins and no net moment, and the values are for another. The spins lie 7.0 Å or more apart and hardly couple, so they would be paramagnetic at all but the lowest temperatures.", "This is the lowest state found from five collinear starts. The list's distances and energies, per Tc, are from rougher runs with fewer k-points, on the structure relaxed from parallel spins. With the full k-points, and relaxed only where that promised a gain, the best other state lies 0.2 meV per Tc higher. The gap depends on the order: in r²SCAN and on the same k-points, another state, with opposed spins and no net moment, has a gap that is 0.07 eV wider. The list leaves out the state without moments, which lies at +324.", "Without a U, the gap in r²SCAN of a compound with moments on an open d shell can be several times too narrow."]}}